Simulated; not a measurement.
{"formula": "PdPt2Cu6", "space_group": "R-3m", "property": "electric field gradients and quadrupole couplings", "method": {"name": "r²SCAN", "program": "our DFT code", "known_error": "These runs use's own PAW data, which differ from the ground state's."}, "notes": ["The gradients are for atoms at rest. Vzz is the tensor's principal value of largest size. A coupling is the size of eQVzz/h, for the isotope's tabulated quadrupole moment Q (Stone, IAEA, INDC(NDS)-0833, 2021).", "Spin–orbit coupling is left out, which can move the gradients at and beside Pt. In our tests it moved some heavy elements' by next to nothing, and Bi's in Bi₂Se₃ by over half.", "We haven't compared a gradient at Pt with measurement, so the known error doesn't cover it."], "caution": "Some of these results are doubtful; see the notes after them.", "values": {"sites": {"Pd": {"Vzz_1e21_V_per_m2": -5.05, "asymmetry": 0.0, "isotope": "105Pd", "quadrupole_coupling_size_MHz": 80.6, "highest_NQR_line_MHz": 24.2}, "Pt": {"Vzz_1e21_V_per_m2": -12.5, "asymmetry": 0.0, "Vzz_axis": "along c (along its bonds to Pd and Pt)"}, "Cu": {"Vzz_1e21_V_per_m2": 2.41, "asymmetry": 0.1, "isotope": "63Cu", "quadrupole_coupling_size_MHz": 12.8, "highest_NQR_line_MHz": 6.43}}}, "structure": {"cell": {"a": 7.141, "c": 7.882}, "sites": [["Pd", "3a", 0, 0, 0], ["Pt", "6c", 0, 0, 0.3328], ["Cu", "18g", 0.3334, 0, 0.5]], "relaxed_in": "r²SCAN", "starting_structure": "a calculated one from the Alexandria database"}, "ground_state": {"method": "r²SCAN", "program": "our DFT code", "energy_above_hull_meV_per_atom": 78, "magnetic_order": "none"}, "notes_on_the_results": {"notes": ["By Löwdin's projections in our DFT code, Pt's d orbitals hold 9.24 electrons, and dxy + dx²−y² − (dxz + dyz)/2 − dz² is +0.10, with z along the axis of Vzz. These counts move charge from anions to cations, so they compare only between sites with like neighbours, and to about 0.03 electron. A positive imbalance makes Vzz more positive, but uneven p orbitals, which aren't counted, often outweigh it.", "The gradient at Pd and Pt is what is left of large parts that cancel. In our repeats of gradients over 0.3 × 10²¹ V/m² that passed our other checks, our DFT code's and VASP's sizes differed by over a quarter at 3 of 36 sites of Pd.", "At Pd and Cu, a coarser mesh of k-points may change the gradient by up to a quarter, or by 0.04 × 10²¹ V/m² where it is small."]}, "run_times": {"this_property": ["Our DFT code, r²SCAN single point with electric field gradients (9 atoms, 3,456 k-points): 42 s on 4 vCPUs (Intel Xeon).", "Our DFT code, r²SCAN single point with electric field gradients on a coarser k-mesh as a check (9 atoms, 2,048 k-points): 48 s on 4 vCPUs (Intel Xeon).", "Our DFT code, r²SCAN single point (9 atoms, 10×10×10 k-mesh): 27 s on 4 vCPUs (Intel Xeon).", "Together these used 7.8 vCPU-minutes."]}}